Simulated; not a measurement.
{"formula": "Tl3PaF8", "space_group": "Pm-3m", "property": "spin–orbit splittings at the band edges", "method": {"name": "r²SCAN with spin–orbit coupling", "program": "our DFT code", "known_error": "In our tests on 11 semiconductors with no atom heavier than tellurium, r²SCAN's split-off energies were typically 5% under the measured ones (in Carrier and Wei, arXiv:cond-mat/0403409), while its gaps are usually too narrow, and its spin splittings have had only one test against measurement (Sakano et al., arXiv:1205.3005)."}, "notes": ["The bands, and so the gap, were made self-consistent with spin–orbit coupling, with no atom moved.", "The crystal has an inversion, which with time reversal keeps every level twofold, so no band's spins are split.", "The remaining notes are on the crystal's structure and ground state.", "Few compounds of Pa have been made, so a missing competing phase is likelier than usual.", "Where empty 5f levels set the gap, that in r²SCAN can be far narrower than a hybrid functional's, and we haven't tested it against measurement.", "With spin–orbit coupling a gap in r²SCAN is usually too narrow, so it needn't be nearer the real one than the gap without."], "values": {"r²SCAN_gap_without_the_coupling_eV": 3.6, "r²SCAN_gap_with_the_coupling_eV": 3.35, "valence_top_at": "R", "conduction_bottom_at": "R", "valence_split_off_energy_eV": 0.01, "valence_spin_splitting_meV": 0, "valence_spin_splitting_coefficient_α_eV_Å": 0, "conduction_spin_splitting_meV": 0, "conduction_spin_splitting_coefficient_α_eV_Å": 0}, "structure": {"cell": {"a": 6.142}, "sites": [["Tl", "3c", 0, 0.5, 0.5], ["Pa", "1a", 0, 0, 0], ["F", "8g", 0.2085, 0.2085, 0.2085]], "relaxed_in": "r²SCAN", "starting_structure": "a calculated one from the Alexandria database"}, "ground_state": {"method": "r²SCAN", "program": "our DFT code", "energy_above_hull_meV_per_atom": 7, "magnetic_order": "none"}, "repeats": [{"of": "a study of the band edges with spin–orbit coupling", "report": ["VASP calculated the crystal again in r²SCAN with spin–orbit coupling, self-consistently and with no atom moved. VASP's levels were taken at the k-points of our DFT code's edges. The bands without the coupling are our DFT code's.", "Band gap with the coupling: 3.34 eV, direct, at R.", "Without the coupling, the valence edge at R is a threefold level. With it, the edge there is twofold, counting spins, and a fourfold level lies 10 meV lower, which is the split-off energy. The coupling has the reverse of its sign in p orbitals, so papers often give this energy a minus sign.", "Without the coupling, the conduction edge isn't a threefold level that lies clear of the other bands, so it gets no split-off energy.", "The crystal has an inversion, which with time reversal keeps every level twofold, so no band's spins are split."]}], "notes_on_the_results": {"notes": ["Without the coupling, the valence edge at R is a threefold level. With it, the edge there is twofold, counting spins, and a fourfold level lies 10 meV lower, which is the split-off energy. The coupling has the reverse of its sign in p orbitals, so papers often give this energy a minus sign.", "Without the coupling, the conduction edge isn't a threefold level that lies clear of the other bands, so it gets no split-off energy."]}, "run_times": {"this_property": ["Our DFT code, r²SCAN+SOC single point with band energies (12 atoms, 54 k-points, with a search for the band edges over many further k-points): 9 s on 16 vCPUs (AMD EPYC)."]}}